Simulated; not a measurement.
{"formula": "Li2CrUSe4", "space_group": "P2/m", "property": "Bader charges", "method": {"name": "r²SCAN, with Bader's analysis of the density", "program": "our DFT code", "known_error": "In our tests on over 100 crystals, our DFT code's and VASP's mean charges of an element differed by 0.01 e in the median, and by about 0.3 e at most, in perchlorates, where our DFT code's match a calculation with all the electrons."}, "notes": ["A Bader charge is not an oxidation state: in a salt it's usually smaller, and in an alloy it also counts how the atoms share the space.", "Our own script averages the atoms' charges, and gives any maximum of the density on a bond between two like atoms of a non-metal or metalloid to those atoms.", "Electrons between the atoms, as in an electride, count as an atom's unless the density has a maximum there.", "The values leave out spin–orbit coupling.", "The remaining notes are on the crystal's structure and ground state.", "A partly filled 5f shell has several states in r²SCAN, and a calculation can end in one that is up to 0.1 eV per atom above the lowest, with another gap and another ranking of the magnetic orders.", "The ground state's moments on uranium are the spins alone, without the orbital moments that spin–orbit coupling brings. The real moments on uranium, and their order, may be quite different, or they may vanish.", "r²SCAN puts the filled 5f levels of uranium too high and the empty ones too low, which can close a gap, and then makes its magnetic order unreliable.", "Without a U, r²SCAN can turn an insulating sulfide or selenide with moments into a metal, as r²SCAN did GaV₄S₈ in our tests, though most such metals had no gap in HSE06 either.", "r²SCAN can give a metal moments that are too large, or that the real one lacks, and can choose the wrong order."], "caution": "The crystal's structure or ground state is in some doubt; see the notes after the results.", "values": {"mean_charges_e": {"Li": 0.9, "Cr": 1.19, "U": 1.9, "Se": -1.22}, "mean_basin_volumes_Å3": {"Li": 4.0, "Cr": 12.3, "U": 20.5, "Se": 32.9}}, "structure": {"cell": {"a": 6.703, "b": 3.976, "c": 6.824, "beta": 108.52}, "sites": [["Li", "1a", 0, 0, 0], ["Li", "1e", 0.5, 0.5, 0], ["Cr", "1f", 0, 0.5, 0.5], ["U", "1g", 0.5, 0, 0.5], ["Se", "2m", 0.2251, 0, 0.7375], ["Se", "2n", 0.2319, 0.5, 0.2472]], "relaxed_in": "r²SCAN", "starting_structure": "a calculated one from the Alexandria database"}, "ground_state": {"method": "r²SCAN", "program": "our DFT code", "energy_above_hull_meV_per_atom": 45, "magnetic_order": "ferromagnetic", "kind_of_order_is_decided_in_this_method": false}, "notes_on_the_results": {"notes": ["The remaining notes are on the crystal's structure and ground state.", "The magnetic order is undecided, since the lowest states are too close to rank with confidence."]}, "run_times": {"this_property": ["Our DFT code, r²SCAN single point with Bader charges (8 atoms, 560 k-points, spin-polarised): 4.3 min on 16 vCPUs (Intel Xeon)."]}}